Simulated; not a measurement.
{"formula": "Li6Sr3Pb5", "space_group": "Immm", "property": "plasma frequency and Fermi velocity", "method": {"name": "r²SCAN", "program": "The DFT code and BoltzTraP2 26.3.1", "known_error": "In our tests on 28 metals, its plasma frequencies missed the measured ones by 13% in the median and were mostly too high, most of all in the magnets Fe and FeSn, at 1.7 and 2.6 times the measured."}, "notes": ["BoltzTraP2 interpolated the bands from 770 irreducible k-points. The sums over the Fermi surface are at 300 K, without spin–orbit coupling. The plasma frequency is Drude's, unscreened. All electrons are taken to have one mean free path λ, which isn't calculated. Correlations that make electrons heavier are left out."], "values": {"plasma_frequency_eV": 2.83, "rms_fermi_velocity_1e5_m_per_s": 5.01, "resistivity_times_mean_free_path_1e-16_ohm_m2": 32.5, "lowest_plasma_frequency_eV": 2.07, "highest_plasma_frequency_eV": 3.16, "resistivity_times_mean_free_path_along_best_axis_1e-16_ohm_m2": 25.3, "resistivity_times_mean_free_path_along_worst_axis_1e-16_ohm_m2": 59.5}, "structure": {"cell": {"a": 4.957, "b": 10.052, "c": 14.591}, "sites": [["Li", "4g", 0, 0.3295, 0], ["Li", "8l", 0, 0.2109, 0.3606], ["Sr", "2b", 0, 0.5, 0.5], ["Sr", "4j", 0.5, 0, 0.2921], ["Pb", "2c", 0.5, 0.5, 0], ["Pb", "8l", 0, 0.1479, 0.1519]], "relaxed_in": "r²SCAN", "starting_structure": "a calculated one from the Alexandria database"}, "ground_state": {"method": "r²SCAN", "program": "dft", "energy_above_hull_meV_per_atom": 26, "magnetic_order": "none"}, "notes_on_the_results": {"notes": ["The plasma frequency is 3.16 eV along b, 3.12 along a and 2.07 along c, with a root mean square of 2.83. On their own k-mesh, these sums have 0.32 states per eV and atom at the Fermi level.", "The resistivity times λ is 25.3 × 10⁻¹⁶ Ω m² along a, 27.7 along b and 59.5 along c, with a harmonic mean of 32.5.", "The remaining notes are on the crystal's structure and ground state.", "Spin–orbit coupling takes the ground state's density of states at the Fermi level from 0.32 to 0.23 per eV per atom."]}, "run_times": {"this_property": ["r²SCAN single point with band energies, 7 runs (14 atoms, 135 k-points): from 13 s (bands at 54 k-points) to 44 s (bands at 770 k-points) on 16 vCPUs, summing to 2.9 min.", "BoltzTraP2, band interpolation and Boltzmann transport, 4 runs (14 atoms, 6 bands): from 2 s (54 irreducible k-points) to 5 s (770 irreducible k-points) on 4 vCPUs (AMD EPYC), summing to 13 s.", "Together these used 47 vCPU-minutes."]}}